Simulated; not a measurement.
{"formula": "Sc2BiSe", "space_group": "R3m", "property": "relaxed structure and formation energy", "method": {"name": "r²SCAN", "program": "our DFT code", "known_error": "On compounds other than oxides and halides in our tests, it missed measured formation enthalpies by 0.06 eV per atom and volumes by 1.6% on average. Its competing phases and elements may have used any of our builds. Put on one zero, their energies agreed within 0.13 meV per atom in nine of ten, but about one magnetic run in fifty ended in another state."}, "notes": ["A learned potential took the relaxation's first steps, and DFT finished it. No distortion of lower symmetry was looked for, except any that an order of spins or orbitals brings, so the crystal may be unstable against one.", "The values with spin–orbit coupling rest on a further run, with no atom moved. All the others leave it out. In our tests on six compounds, our DFT code and VASP differed by 0.01 eV per atom on average in the coupling's effect on the formation energy.", "The hull is built from a list of measured and predicted phases of these elements, in the same method. Most of those were relaxed by a learned potential and then loosely by DFT, which in a few left the potential's cell as it was.", "In our tests the cohesive energies of 22 transition metals missed by 0.4 eV per atom on average, and a compound carries its elements' errors in proportion.", "Without spin–orbit coupling, which lowers free atoms of Tl, Pb, Bi and Po, the cohesive energy is too high.", "The states at the Fermi level are averaged over about 0.1 eV.", "A label such as Sc1 counts that element's sites, in the structure's order.", "The formation energy is relative to hcp Sc (ferromagnetic in r²SCAN, unlike the real metal; the moments lower that metal by about 40 meV per Sc atom), rhombohedral Bi and trigonal Se.", "Our list of phases has no other structure of this formula, so none was compared."], "values": {"formation_energy_eV_per_atom": -1.239, "energy_above_hull_meV_per_atom": 104, "cohesive_energy_eV_per_atom": 4.46, "band_gap_eV": 0.0, "states_at_fermi_level_per_eV_per_atom": 0.59, "unenhanced_sommerfeld_coefficient_mJ_per_K2_per_mol_of_atoms": 1.4, "density_g_per_cm3": 6.61, "volume_Å3_per_atom": 23.73, "magnetic_order": "none", "formation_energy_with_spin_orbit_eV_per_atom": -1.226, "band_gap_with_spin_orbit_eV": 0.0, "states_at_fermi_level_with_spin_orbit_per_eV_per_atom": 0.63, "dimensions_of_bonding": 3, "is_polar": true, "nearest_neighbours_Å": {"Sc–Se": 2.73, "Sc–Bi": 2.98}, "neighbours": {"Sc1": "3 Se at 2.73 Å and 3 Bi at 2.98 Å", "Sc2": "3 Se at 2.81 Å and 3 Bi at 3.00 Å", "Bi": "6 Sc (3 at 2.98 and 3 at 3.00 Å) [trigonal prism]", "Se": "6 Sc (3 at 2.73 and 3 at 2.81 Å) [SeSc₆ octahedron]"}, "shortest_distances_of_other_pairs_Å": {"Sc–Sc": 3.85, "Bi–Bi": 3.96}, "lowest_mixture_of_other_formulas": [{"formula": "ScBi", "space_group": "P6_3/mmc", "share_of_atoms": 0.5, "formation_energy_eV_per_atom": -0.85, "structure_is_from": "our own calculations"}, {"formula": "ScSe", "space_group": "P6_3/mmc", "share_of_atoms": 0.5, "formation_energy_eV_per_atom": -1.836, "structure_is_by_analogy": true}], "energy_above_that_mixture_meV_per_atom": 104}, "structure": {"cell": {"a": 3.962, "c": 20.939}, "sites": [["Sc", "3a", 0, 0, 0], ["Sc", "3a", 0, 0, 0.1839], ["Bi", "3a", 0, 0, 0.4247], ["Se", "3a", 0, 0, 0.5952]], "relaxed_in": "r²SCAN", "before_relaxation": {"source": "a calculated one from the Alexandria database", "space_group": "R3m", "cell": {"a": 3.953, "c": 21.154}, "sites": [["Sc", "3a", 0, 0, 0], ["Sc", "3a", 0, 0, 0.1867], ["Bi", "3a", 0, 0, 0.426], ["Se", "3a", 0, 0, 0.5961]]}}, "notes_on_the_results": {"notes": ["Through its 3 Se, each Sc shares edges with 3 Sc, and corners with 9 Sc (Sc–Se–Sc 90 to 178°). That count leaves out Bi.", "The ScSe in the mixture lies 33 meV per atom below a measured form, which is in space group Fm-3m (COD 1537916).", "No lower state came from starting with parallel or opposed spins. The first, coarse run had moments, which died in the relaxation."]}, "run_times": {"relaxation_and_ground_state": ["The learned potential PET-MAD, first guess at the structure, which DFT may not use (4 atoms): 12 s on 4 vCPUs (Intel Xeon).", "Our DFT code, r²SCAN single point, 6 runs: from 5 s (4 atoms, 392 k-points, light settings) to 16 s (8 atoms, 196 k-points, spin-polarised, light settings) on 4 vCPUs (AMD EPYC), summing to 65 s.", "Our DFT code, r²SCAN single point, 2 runs (8 atoms, 196 k-points, spin-polarised, light settings): 15 to 17 s each on 16 vCPUs (AMD EPYC).", "Our DFT code, r²SCAN relaxation, 2 runs (4 atoms, 400 k-points, spin-polarised, 5 steps): 25 to 32 s each on 4 vCPUs (AMD EPYC).", "Our DFT code, r²SCAN relaxation (4 atoms, 2,704 k-points, 4 steps): 15 s on 16 vCPUs (AMD EPYC).", "Our DFT code, r²SCAN single point with band energies (4 atoms, 500 k-points, bands at 266 k-points): 18 s on 4 vCPUs (AMD EPYC).", "Our DFT code, r²SCAN single point with density of states (4 atoms, 1,728 k-points): 23 s on 4 vCPUs (AMD EPYC).", "Our DFT code, r²SCAN+SOC single point with density of states (4 atoms, 1,728 k-points): 21 s on 16 vCPUs (AMD EPYC).", "Together these used 30 vCPU-minutes."]}}